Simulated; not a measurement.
{"formula": "Rb2WCl6", "space_group": "C2/m", "property": "magnetic ordering temperature, exchange couplings and magnons", "method": {"name": "r²SCAN+U+rVV10 (U = 3 eV on W) fit to collinear orders' energies, with a classical Monte Carlo", "program": "The DFT code and UppASD 6.0.2", "known_error": "On oxides and fluorides with a U it was mostly too low, and came within a quarter of the measured ordering temperature for 7 of 9 in our first test but only 1 of 11 in a second, where it gave 0.1 to 2 times the measured one, and it was far too high for a ferromagnetic iodide."}, "notes": ["The couplings are from the energies of collinear orders, with the relaxed crystal held. 13 runs were made, in cells of up to 36 atoms. The k-meshes have 32 to 75 points.", "The magnons are from linear spin-wave theory without anisotropy.", "The Curie–Weiss temperature is much rougher than an ordering temperature, and can have the wrong sign where couplings compete.", "A coupling's neighbours are the number of such pairs that an atom of its first site has, on average.", "With the same couplings, quantum spins S would have mean-field and Curie–Weiss temperatures (S + 1)/S times as large as these classical ones.", "With a U the couplings and magnons may still be too strong. Classical spins order too low, which can hide that in the temperature.", "The values leave out spin–orbit coupling.", "The remaining notes are on the crystal's structure and ground state.", "The magnetic orders were compared without spin–orbit coupling, which is strong on W, and can change which is lowest.", "r²SCAN+U+rVV10 can choose the wrong magnetic order, or give one to a crystal that really has none.", "With a U, an order of the d orbitals can distort a crystal far more than it really does."], "caution": "The crystal's structure or ground state is in some doubt; see the notes after the results.", "values": {"neel_temperature_K": 6.2, "mean_field_temperature_K": 9.0, "curie_weiss_temperature_K": -9.6, "model_keeps_the_order": true, "magnon_bandwidth_meV": 3.2, "fastest_magnon_speed_km_per_s": 2.2, "slowest_magnon_speed_km_per_s": 0.64, "mean_spins_with_what_they_induce_μB": {"W": 2.0}, "chief_couplings": [{"pair": "W–W", "distance_Å": 6.98, "neighbours": 2, "spins": "parallel", "J_meV": -0.25}, {"pair": "W–W", "distance_Å": 7.0, "neighbours": 2, "spins": "parallel", "J_meV": 0.18}, {"pair": "W–W", "distance_Å": 7.02, "neighbours": 4, "spins": "opposed", "J_meV": -0.5}, {"pair": "W–W", "distance_Å": 7.05, "neighbours": 4, "spins": "opposed", "J_meV": -0.1}, {"pair": "W–W", "distance_Å": 9.88, "neighbours": 4, "spins": "parallel", "J_meV": 0.01}, {"pair": "W–W", "distance_Å": 10.02, "neighbours": 2, "spins": "parallel", "J_meV": 0.01}]}, "structure": {"cell": {"a": 12.179, "b": 6.978, "c": 6.996, "beta": 124.64}, "sites": [["Rb", "4i", 0.2501, 0, 0.7505], ["W", "2a", 0, 0, 0], ["Cl", "4i", 0.2401, 0, 0.2405], ["Cl", "8j", 0.0001, 0.242, 0.2423]], "relaxed_in": "r²SCAN+U+rVV10 (U = 3 eV on W)", "starting_structure": "a measured one from the Crystallography Open Database"}, "ground_state": {"method": "r²SCAN+U+rVV10", "program": "dft", "energy_above_hull_meV_per_atom": 0, "magnetic_order": "antiferromagnetic"}, "notes_on_the_results": {"notes": ["They are fitted to E = −Σ J e·e over pairs of unit vectors, so a positive J favours parallel spins. There are 5 couplings, out to 10.0 Å, which take in those of longer bonds. The fit misses the energies by 0.01 meV per spin, where those energies span 2.4 meV per spin.", "All of one atom's couplings add up to: W +2.33 meV. In such a sum each counts as positive where it favours this order. In the model, parallel spins lie 2.4 meV per spin above this order, with the structure held.", "In the model this order is stable against every small turn, so no spiral, canting or other order lies lower.", "The remaining notes are on the crystal's structure and ground state.", "The crystal's structure is within 0.1 Å of space group Fm-3m.", "The crystal's relaxation began in space group Fm-3m with 9 atoms in the primitive cell, and didn't keep that symmetry.", "The spins lie 7.0 Å or more apart and hardly couple, so they would be paramagnetic at all but the lowest temperatures.", "The gap in r²SCAN+U+rVV10 may be too narrow, but a U on Mo or W can also open a gap in a crystal that is really a metal."]}, "run_times": {"this_property": ["r²SCAN+U+rVV10 single point, 13 runs (spin-polarised): from 11 s (18 atoms, 75 k-points) to 90 s (36 atoms, 32 k-points) on 16 vCPUs, summing to 9.0 min.", "UppASD, classical Heisenberg Monte Carlo temperature scan with the model's ground state and spin waves (2 spins and 18 couplings per cell, supercells of some thousands of spins): 20 s on 16 vCPUs (AMD EPYC).", "Together these used 2.5 vCPU-hours."]}}